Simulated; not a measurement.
{"formula": "Fe2NiAl", "space_group": "F-43m", "property": "Bader charges", "method": {"name": "r²SCAN, with Bader's analysis of the density", "program": "our DFT code", "known_error": "In our tests on over 100 crystals, our DFT code's and VASP's mean charges of an element differed by 0.01 e in the median, and by about 0.3 e at most, in perchlorates, where our DFT code's match a calculation with all the electrons."}, "notes": ["Sites are numbered by element in the order of the structure's list, and are given only where an element's atoms differ by 0.05 e or more.", "A Bader charge is not an oxidation state: in a salt it's usually smaller, and in an alloy it also counts how the atoms share the space.", "Our own script averages the atoms' charges, and gives any maximum of the density on a bond between two like atoms of a non-metal or metalloid to those atoms.", "Electrons between the atoms, as in an electride, count as an atom's unless the density has a maximum there.", "The remaining notes are on the crystal's structure and ground state.", "r²SCAN puts the magnetic metals Cr, Fe and Co too low in energy beside many of their compounds, so one that has been made can seem unstable, most of all where that element is among its competing phases.", "r²SCAN can give a metal moments that are too large, or that the real one lacks, and can choose the wrong order."], "values": {"mean_charges_e": {"Fe": -0.32, "Ni": -1.14, "Al": 1.79}, "charges_of_unlike_sites_e": {"Fe1": -0.82, "Fe2": 0.18}, "mean_basin_volumes_Å3": {"Fe": 12.8, "Ni": 14.8, "Al": 6.0}}, "structure": {"cell": {"a": 5.704}, "sites": [["Fe", "4a", 0, 0, 0], ["Fe", "4c", 0.25, 0.25, 0.25], ["Ni", "4b", 0.5, 0.5, 0.5], ["Al", "4d", 0.75, 0.75, 0.75]], "relaxed_in": "r²SCAN", "starting_structure": "a calculated one from the Open Quantum Materials Database"}, "ground_state": {"method": "r²SCAN", "program": "our DFT code", "energy_above_hull_meV_per_atom": 50, "magnetic_order": "ferromagnetic"}, "run_times": {"this_property": ["Our DFT code, r²SCAN single point with Bader charges (4 atoms, 17×17×17 k-mesh, spin-polarised): 54 s on 4 vCPUs (AMD EPYC)."]}}